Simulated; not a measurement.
{"formula": "BaSr10Ca6", "space_group": "P-31m", "property": "magnetic ground state among collinear orders", "method": {"name": "r²SCAN", "program": "dft", "known_error": "On metals with no moment on V to Ni or in an f shell in our tests, it told rightly whether a magnet has a net moment or is an antiferromagnet in 4 of 7, gave moments to 7 of 18 that have no magnetic order, and made weak magnets' moments several times too large. Its competing phases and elements may have used any of our builds. Put on one zero, their energies agreed within 0.13 meV per atom in nine of ten, but about one magnetic run in fifty ended in another state."}, "notes": ["The moments are spins alone, and a site's is that within a sphere whose radius is about 0.4 of its atom's shortest bond."], "caution": "Some of these results are doubtful; see the notes after them.", "structure": {"cell": {"a": 11.408, "c": 8.059}, "sites": [["Ba", "1a", 0, 0, 0], ["Sr", "2c", "1/3", "2/3", 0], ["Sr", "2d", "1/3", "2/3", 0.5], ["Sr", "6k", 0.3081, 0, 0.3382], ["Ca", "6k", 0.3556, 0, 0.8415]], "relaxed_in": "r²SCAN", "starting_structure": "a calculated one from the Alexandria database"}, "values": {"magnetic_order": "ferromagnetic", "kind_of_order_is_decided_in_this_method": false, "net_moment_μB_per_formula_unit": 1.03, "magnetisation_T": 0.013, "site_moments_μB": {"Ba": 0.09}, "spin_polarisation_at_fermi_level_percent": -2, "list_of_orders": [{"order": "weak moments", "energy_meV_per_magnetic_atom": -111}, {"order": "spins opposed in all of the Ba–Ba pairs at 8.04 Å and 2/3 at 11.45 Å (0.2 μB on Ba)", "energy_meV_per_magnetic_atom": -59}, {"order": "spins opposed in all of the Ba–Ba pairs at 8.04 Å and none at 11.45 Å (0.2 μB on Ba)", "energy_meV_per_magnetic_atom": -19.2}, {"order": "parallel spins (0.3 μB on Ba)", "energy_meV_per_magnetic_atom": 0}]}, "ground_state": {"method": "r²SCAN", "program": "dft", "energy_above_hull_meV_per_atom": 61}, "notes_on_the_results": {"notes": ["By their coarse meshes of k-points, the list's energies can be several meV off.", "The polarisation is averaged over about 0.1 eV, and is negative since it favours the minority spin.", "The magnetic order is undecided, since the runs disagree on how the lowest states rank. The values are for one of them. DFT often gives a metal weak moments that the real one lacks, so this one's may not be real.", "This is the lowest state found from five collinear starts. The list's distances and energies, per Ba, are from rougher runs with fewer k-points, on the structure relaxed from parallel spins. With the two compared states relaxed and with the full k-points, the lowest of them no longer lies lower. Most of the moment lies outside the spheres of the atoms that count as magnetic, so these energies aren't couplings between those atoms' spins. The list leaves out the state without moments, which lies at +91.", "In its magnetic order, a distortion strains the crystal by up to 2.7% and shifts atoms by up to 0.07 Å, which is averaged out in the structure that is given.", "The list's differences are far larger than the final runs', so its states probably have other fillings of the orbitals, and those differences aren't couplings of the spins."]}}